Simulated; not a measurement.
{"series": "On chlorides, heavier halides and chlorinated surfaces, a metal atom takes as many tfac as its valence", "what_changes": "the surface", "about": "These values are gathered from the members' own records, and the series may have further members that aren't given here. A pair of members is compared in the methods that have both. The methods disagree on it if two put it in opposite orders, each by more than any stated margin, and it's otherwise too close to tell if one is within that margin. Signs are counted likewise. A percentage is null where the mean size is within the margin. Agreement between methods doesn't show that they're right.", "quantities": [{"quantity": "the energy to take up the last ligand from its acid, in eV"}, {"quantity": "the energy for the atom to leave with its ligands, in eV"}, {"quantity": "the energy of the whole removal from this site, in eV"}, {"quantity": "the energy of the whole removal from the bulk crystal, in eV", "methods_and_checks": ["A model of a step in thermal atomic layer etching. Materials and reagents are varied systematically, so this pair needn't be a known or workable etch. Each value is the energy of its equation's right side less the left, so a large positive one is a very unfavourable step. What isn't in square brackets is a gas. Each gas is the one written molecule, though some would condense or form dimers, as those of Al and Ga do strongly. Plane-wave PAW DFT, with no zero-point terms. Learned potentials proposed the structures, r²SCAN+rVV10 converged them, and any other method is a single point on those. RPBE has no dispersion term, so can put a state that dispersion binds, as it does a large adsorbed molecule, far too high. This sort missed our check against the temperatures at which chlorosilanes and TiCl₄ begin to etch fluoride powders, which tests only an order. Over 17 cases, the energy of an atom's whole removal from one flat face in r²SCAN+rVV10 put 28 of 38 like pairs (74%) in the measured order, where the mark was 75% and chance gives 50%. Those cases rest on seven slabs, and no other ligand or sort of surface was tested. With two or more ligands on the atom, one search alone can miss a far lower form. "], "members": [{"member": "CuCl(110)", "note": "[Cu's share of the crystal] + Htfac → Cu(tfac) + HCl. It doesn't depend on the face. Its own record lists a doubt.", "r²SCAN+rVV10": 2.67, "HSE06-D3(BJ)": 2.8, "rev-vdW-DF2": 2.32, "RPBE": 1.63, "ωB97M-V": 2.51}, {"member": "CuCl₂(001)", "note": "[Cu's share of the crystal] + 2 Htfac → Cu(tfac)₂ + 2 HCl. It doesn't depend on the face. Its own record lists a doubt.", "r²SCAN+rVV10": 1.47, "HSE06-D3(BJ)": 1.67, "rev-vdW-DF2": 1.41, "RPBE": 0.68}, {"member": "LaCl₃(10-10)", "note": "[La's share of the crystal] + 3 Htfac → La(tfac)₃ + 3 HCl. It doesn't depend on the face.", "r²SCAN+rVV10": 2.48, "HSE06-D3(BJ)": 2.66, "rev-vdW-DF2": 2.2, "RPBE": 0.97, "ωB97M-V": 2.43}, {"member": "MgCl₂(10-14)", "note": "[Mg's share of the crystal] + 2 Htfac → Mg(tfac)₂ + 2 HCl. It doesn't depend on the face.", "r²SCAN+rVV10": 1.43, "HSE06-D3(BJ)": 1.57, "rev-vdW-DF2": 1.25, "RPBE": 0.58, "ωB97M-V": 1.37}, {"member": "NiCl₂(10-14)", "note": "[Ni's share of the crystal] + 2 Htfac → Ni(tfac)₂ + 2 HCl. In r²SCAN+rVV10 another spin of Ni(tfac)₂ lies within 0.3 eV, which the other methods didn't calculate and may prefer. The Ni ion's spin changes, on which methods differ much. It doesn't depend on the face.", "r²SCAN+rVV10": 1.84, "HSE06-D3(BJ)": 2.2, "rev-vdW-DF2": 1.11, "RPBE": 0.55, "ωB97M-V": 2.06}, {"member": "δ-ZnCl₂(100)", "note": "[Zn's share of the crystal] + 2 Htfac → Zn(tfac)₂ + 2 HCl. It doesn't depend on the face.", "r²SCAN+rVV10": 1.76, "HSE06-D3(BJ)": 1.9, "rev-vdW-DF2": 1.67, "RPBE": 1.09, "ωB97M-V": 1.69}], "agreement": {"margin": 0.03, "all methods but RPBE": {"on_each_member's_sign": {"agree": 6, "disagree": 0}, "on_each_pair's_order": {"agree": 12, "disagree": 3}}, "all methods": {"on_each_member's_sign": {"agree": 6, "disagree": 0}, "on_each_pair's_order": {"agree": 11, "disagree": 4}}, "HSE06-D3(BJ) against r²SCAN+rVV10": {"on_each_member's_sign": {"agree": 6, "disagree": 0}, "on_each_pair's_order": {"agree": 15, "disagree": 0}, "mean_difference": 0.192, "mean_absolute_difference_as_percent_of_the_mean_size": 9.9, "mean_absolute_difference_in_changes_between_members_as_percent_of_their_mean_size": 14.7}, "rev-vdW-DF2 against r²SCAN+rVV10": {"on_each_member's_sign": {"agree": 6, "disagree": 0}, "on_each_pair's_order": {"agree": 12, "disagree": 3}, "mean_difference": -0.282, "mean_absolute_difference_as_percent_of_the_mean_size": 14.5, "mean_absolute_difference_in_changes_between_members_as_percent_of_their_mean_size": 45.4}, "ωB97M-V against r²SCAN+rVV10": {"on_each_member's_sign": {"agree": 5, "disagree": 0}, "on_each_pair's_order": {"agree": 10, "disagree": 0}, "mean_difference": -0.024, "mean_absolute_difference_as_percent_of_the_mean_size": 5.5, "mean_absolute_difference_in_changes_between_members_as_percent_of_their_mean_size": 24.4}, "RPBE against r²SCAN+rVV10": {"on_each_member's_sign": {"agree": 6, "disagree": 0}, "on_each_pair's_order": {"agree": 11, "disagree": 3, "too_close_to_tell": 1}, "mean_difference": -1.03, "mean_absolute_difference_as_percent_of_the_mean_size": 52.8, "mean_absolute_difference_in_changes_between_members_as_percent_of_their_mean_size": 63.3}}}]}